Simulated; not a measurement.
{"formula": "CdZnSe2", "space_group": "P-4m2", "property": "point defect", "of": {"defect": "In on Cd's site"}, "method": {"name": "r²SCAN+rVV10 supercell at one k-point, searched from several starting structures in PBEsol, corrected for its size, and set against HSE06's band edges", "program": "VASP 6.6.1, with our DFT code for the band edges and the permittivity, and pydefect 0.10.1 for the correction", "known_error": "Twenty donors' levels were 0.15 eV from measured ones on average, but the seven deeper than 0.1 eV were 0.4 off and the worst 1.4; formation energies were 0.5 eV off for Schottky and Frenkel pairs, nearly all in halides, and a like calculation of neutral oxygen vacancies was 0.8 eV off."}, "notes": ["Charges from +1 to −1 were calculated, in a supercell of 48 atoms whose images lie 11.0 Å apart. There, at one mean-value k-point, away from Γ, VASP relaxed ten defect structures with PBEsol, and then, with r²SCAN+rVV10, the best at each charge that the defect held. A relaxation stops, often at its first step in the second functional, once it is predicted to gain under 4 meV more in the first or 8 meV in the second, and that gain is counted. One that runs out of steps may have up to 50 meV left. The size correction (after Kumagai and Oba) uses a static permittivity of 9.6 to 9.8 by axis.", "Only the nearest neighbours are listed, so longer bonds may be left out.", "The remaining notes are on the crystal's structure and ground state.", "The gap in r²SCAN+rVV10 is typically 20 to 30% too narrow, by our tests."], "caution": "Some of these results are doubtful; see the notes after them.", "structure": {"cell": {"a": 4.125, "c": 5.939}, "sites": [["Cd", "1a", 0, 0, 0], ["Zn", "1c", 0.5, 0.5, 0.5], ["Se", "2g", 0, 0.5, 0.2739]], "relaxed_in": "r²SCAN+rVV10", "starting_structure": "a calculated one from the Materials Project"}, "values": {"host_band_gap_eV": 1.84, "stable_charges": [1, 0], "transition_levels": [{"charges": "+1/0", "above_valence_band_eV": 1.82, "below_conduction_band_eV": 0.02, "kind": "shallow donor"}], "formation_energy_with_fermi_level_at_valence_band_top_eV": {"+1": -1.17, "0": 0.66}, "formation_energy_with_fermi_level_in_mid_gap_eV": -0.25, "growth_for_these_energies": {"favours_the_defect": "most", "chemical_potentials_from_elements_at_0_K_eV": {"In": 0.0, "Cd": -0.14}, "in_equilibrium_with": ["the phases into which the crystal would decompose, in its place", "solid ZnSe from the Materials Project", "solid InSe from the Materials Project"]}}, "ground_state": {"method": "r²SCAN+rVV10", "program": "our DFT code", "energy_above_hull_meV_per_atom": 14, "magnetic_order": "none"}, "notes_on_the_results": {"notes": ["Aligned by the mean electrostatic potential, HSE06's valence-band top lies 0.29 eV below r²SCAN+rVV10's, and its conduction-band bottom 0.26 eV above r²SCAN+rVV10's, whose gap is 1.29 eV with the supercell's settings. Unless it is said below, a deep level stays put while those edges move, so its depth changes by that edge's shift.", "The level (+1/0) is shallow: no deeper state of its electron was found by a search that began in PBEsol, and a hydrogen-like model with a calculated band mass of 0.12 free-electron masses binds it by roughly 0.018 eV.", "At a charge of +1, it has 4 Se at 2.58 Å, where Cd had 4 Se at 2.63 Å.", "These energies put the crystal 14 meV per atom above its competing phases of other formulas, which is within the functional's error, so it is taken as level with them, which narrows the chemical potentials' range or fixes them.", "With the Fermi level at the valence-band top, the formation energy is 3.43 eV at a charge of −1. By these runs that charge is never stable, and in a larger cell the defect may not keep it.", "With the Fermi level less than 1.17 eV above the valence-band top its energy is below zero, so it would form until it had pushed the Fermi level back.", "The remaining notes are on the crystal's structure and ground state.", "Another structure of this formula, one built by analogy in space group I-42d, lies 10 meV per atom below the crystal."]}, "run_times": {"this_property": ["Our DFT code, r²SCAN single point, 2 runs (4 atoms): 8 s (96 k-points) and 8 s (392 k-points) on 4 vCPUs (AMD EPYC).", "Our DFT code, r²SCAN single point with band energies, 3 runs (4 atoms): from 6 s (96 k-points, bands at 3 k-points) to 13 s (245 k-points, bands at 4 k-points) on 4 vCPUs, summing to 28 s.", "Our DFT code, HSE06 single point (4 atoms, 245 k-points): 20 s on 16 vCPUs (AMD EPYC).", "Our DFT code, r²SCAN DFPT Γ-point phonons, permittivity and Born charges with their ground state (4 atoms, 216 k-points, 1,000-point k-mesh for the density and further k-points of its own for the field's response): 3.3 min on 4 vCPUs (Intel Xeon).", "pydefect, finite-size charge corrections, 14 runs: 2 to 3 s each on 4 vCPUs (AMD EPYC), summing to 35 s.", "Its runs, timed or not, include those on the perfect crystal, and any on an element, but not those behind its hull of competing phases."]}}